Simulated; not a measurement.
{"formula": "NbIr", "space_group": "P4/mmm", "property": "the thermal expansion, the Grüneisen parameter, and the volume and bulk modulus when warm", "method": {"name": "quasi-harmonic phonons, starting from the crystal as relaxed in r²SCAN", "program": "The DFT code; the learned potential PET-OMAD; the learned potential PET-MAD; the learned potential PET-OMat", "settings": {"functional": "PBEsol", "axes": false}, "run_in": "PBEsol", "in_general": "Phonons at a few wavevectors are calculated with the crystal pulled and pushed, after relaxing it in the chosen functional. Grüneisen's relation gives the expansion, at the volume of 0 K. Further anharmonicity and magnetic disorder are left out. For 50 simple crystals at 300 K, PBEsol and r²SCAN were typically 5–10% off measurement, and one time in ten a quarter off (Adachi, 2009; Corruccini and Gniewek, 1961; others). The DFT code gives the forces and stresses. Our own scripts take the compliance and the phonons by finite differences, and sum over the modes. Learned potentials, on structures that they relaxed, usually guide the choice of wavevectors and swelling."}, "caution": "Some of these results are doubtful; see the notes after them.", "structure": {"cell": {"a": 2.861, "c": 3.869}, "sites": [["Nb", "1a", 0, 0, 0], ["Ir", "1d", 0.5, 0.5, 0.5]], "relaxed_in": "r²SCAN", "starting_structure": "a measured one from the Crystallography Open Database"}, "values": {"mean_linear_thermal_expansion_at_300_K_by_PBEsol_in_10⁻⁶/K": null, "mean_linear_thermal_expansion_from_300_to_1000_K_by_PBEsol_in_10⁻⁶/K": null, "mean_Grüneisen_parameter_at_300_K_by_PBEsol": null, "thermal_pressure_coefficient_at_300_K_by_PBEsol_in_MPa/K": null, "Reuss_bulk_modulus_at_300_K_by_PBEsol_in_GPa": null, "heat_capacity_at_constant_pressure_at_300_K_by_PBEsol_in_J/(K·mol_of_atoms)": null, "volume_at_300_K_with_vibrations_by_PBEsol_in_Å³_per_atom": null, "mean_linear_thermal_expansion_at_300_K_in_the_full_quasi-harmonic_approximation_by_PBEsol_in_10⁻⁶/K": null, "share_of_the_positive_part_of_the_expansion_at_300_K_that_modes_with_a_negative_Grüneisen_parameter_cancel_by_PBEsol_in_%": null}, "notes_on_the_results": {"notes": ["Thermal expansion, quasi-harmonic to first order, in the DFT code with PBEsol, after relaxing the crystal again in that method, to 15.56 Å³ per atom. The expansion isn't settled, since its modes vary too much over the zone: a set of wavevectors and a finer one give mean linear coefficients of 8.4 and 7.3 × 10⁻⁶/K. The numbers that follow may be far off, and aren't counted as results. The phonons are frozen waves at 8 special wavevectors, in supercells of up to 12 atoms, with the crystal pulled and pushed by up to 0.8%. As a check, a set that samples the zone more coarsely (4 special wavevectors, in supercells of up to 8 atoms) gives a mean coefficient of 8.4 × 10⁻⁶/K and a mean Grüneisen parameter of 2.68. Both sets were chosen by the learned potentials PET-OMAD and PET-MAD, which give 9.3 and 3.9 × 10⁻⁶/K for the mean coefficient, on structures that the potentials relaxed and DFT didn't.", "At 300 K the mean linear coefficient is 7.3 × 10⁻⁶/K. The mean coefficient is 6.9 at 200 K, 7.4 at 400 K, 7.5 at 500 K, 7.6 at 700 K, 7.7 at 1000 K and 7.8 at 1300 K, and averages 7.6 from 300 to 1000 K. The modes and the stiffness are kept as at 0 K, so a real crystal's coefficient usually rises further when hot. At 100 K these wavevectors give 5.3, which may be far off, since they stand poorly for the lowest modes.", "At 300 K the coefficient is the mean Grüneisen parameter, 2.32, times the heat capacity, 2.60 J/(K cm³), over three times the bulk modulus, 277.5 GPa by Reuss's bound, all at the volume that zero-point motion gives at 0 K. The first two multiply to the thermal pressure coefficient, by which the pressure rises at fixed volume: 6.04 MPa/K. The full quasi-harmonic approximation, which lets the crystal soften as it swells and here, as a simplification, takes each frequency as a straight line in the strain, gives 7.6 × 10⁻⁶/K, which is no surer.", "The lowest third of the modes, at 95 cm⁻¹ on average and with 71% of their kinetic energy on Ir, have a Grüneisen parameter of 2.32, and add 2.4 × 10⁻⁶/K to the mean coefficient. For the middle third (140 cm⁻¹, 58% on Ir) those are 2.38 and 2.4, and for the highest (202 cm⁻¹, 78% on Nb) 2.37 and 2.3. In the coarser set of wavevectors the parameters differ from these by up to 1.09, and the frequencies by up to 6%. The electrons add 0.1 × 10⁻⁶/K to the mean coefficient. No mode at these wavevectors has a negative Grüneisen parameter.", "Zero-point motion changes the static crystal's volume by +0.24%, and warming to 300 K by a further +0.47%, which makes 15.67 Å³ per atom. That takes the bulk modulus from the static crystal's 279.9 GPa to 272.5. The heat capacity at 300 K is 24.4 J/(K·mol of atoms) at constant volume, and 24.8 at constant pressure. Of each, 0.6 is the electrons'.", "The calculated modes' frequencies follow, in cm⁻¹ at the volume of 0 K, with each one's Grüneisen parameter under an even pressure in brackets. At q = (1/6, 0, 1/6), which stands for 14.8% of the zone: 52 (2.46), 56 (1.65), 114 (2.40), 145 (2.52), 153 (2.81), 202 (2.63). At q = (1/6, 0, 1/2), which stands for 7.4% of the zone: 85 (3.13), 94 (2.35), 107 (2.26), 145 (1.88), 180 (2.30), 216 (2.00). At q = (1/2, 0, 1/6), which stands for 7.4% of the zone: 111 (2.27), 113 (1.58), 120 (2.56), 130 (2.43), 195 (2.45), 264 (1.87). At R, which stands for 3.7% of the zone: 86 (2.65), 104 (2.80), 105 (1.87), 115 (1.80), 194 (3.05), 243 (2.22). At q = (1/3, 1/6, 1/6), which stands for 29.6% of the zone: 95 (2.36), 104 (2.29), 130 (2.13), 158 (2.54), 183 (2.68), 199 (2.17). At q = (1/3, 1/6, 1/2), which stands for 14.8% of the zone: 82 (2.29), 109 (1.93), 126 (2.32), 139 (2.41), 187 (2.84), 195 (2.45). At q = (1/2, 1/3, 1/6), which stands for 14.8% of the zone: 111 (3.19), 129 (2.56), 150 (2.09), 160 (2.33), 196 (2.39), 255 (1.95). At q = (1/2, 1/3, 1/2), which stands for 7.4% of the zone: 124 (2.31), 128 (2.35), 155 (2.20), 179 (2.64), 190 (1.93), 257 (1.89). Here q is in the reciprocal axes of the conventional cell.", "In DFT the crystal is stable at the wavevectors that were calculated, near the volume that zero-point motion gives it. The electrons are smeared by 0.25 eV, which can hide an instability that comes from states near the Fermi level. The crystal is stable throughout the zone in the learned potentials PET-OMAD and PET-MAD, on structures that the potentials relaxed and DFT didn't. But in the learned potential PET-OMat, which relaxes the structure in place of DFT, the crystal has an imaginary mode of 15i cm⁻¹ at rest or under a slight strain. None of the distortions that DFT tried, frozen in with nothing relaxed, lowers its energy noticeably. If it has a very soft mode after all, DFT's wavevectors miss what that adds. Left out are defects, melting and other changes of phase, and any anharmonicity beyond the modes' shift with strain."]}, "run_times": {"this_calculation": ["PBEsol single point, 53 runs: from 5 s (2 atoms, 256 k-points) to 52 s (12 atoms, 144 k-points) on 4 vCPUs (Intel Xeon), summing to 25 min.", "PBEsol relaxation, 2 runs (2 atoms): 10 s (2,800 k-points, 6 steps) and 16 s (6,760 k-points, 5 steps) on 4 vCPUs (Intel Xeon).", "The learned potential PET-OMAD, relaxation, and quasi-harmonic phonons in supercells (2-atom unit cell): 27 s on 4 vCPUs (Intel Xeon).", "The learned potential PET-MAD, relaxation, and quasi-harmonic phonons in supercells (2-atom unit cell): 38 s on 4 vCPUs (Intel Xeon).", "The learned potential PET-OMat, relaxation, and quasi-harmonic phonons in supercells (2-atom unit cell): 29 s on 4 vCPUs (Intel Xeon).", "The learned potential PET-MAD, search for soft phonons and shears in small supercells, with nothing relaxed (2-atom unit cell, 23 irreducible q-points): 29 s on 4 vCPUs (Intel Xeon).", "The learned potential PET-OMat, search for soft phonons and shears in small supercells, with nothing relaxed (2-atom unit cell, 23 irreducible q-points): 20 s on 4 vCPUs (Intel Xeon).", "Together these used 1.9 vCPU-hours."]}}